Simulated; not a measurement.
{"formula": "CrV5(PO4)6", "space_group": "P1", "property": "effective masses", "method": {"name": "r²SCAN+U without spin–orbit coupling or phonons, as the bare bands' conductivity masses, averaged over each edge's carriers at 300 K", "program": "The DFT code and BoltzTraP2 26.3.1"}, "notes": ["A carrier's mass is the harmonic mean over directions.", "The distance to the next band is the least at one k-point, among the states within 0.1 eV of the edge.", "A density-of-states mass is that of one band with both spins which would hold as many carriers.", "The moments are held in their order, which a real crystal may have lost at 300 K. Another order, even of nearly the same energy, can halve or double a heavy mass.", "Values are capped at 50 mₑ. A heavier mass is only rough, and the interpolation's noise can make it far too light.", "These masses can depend strongly on the U, and with the same U two codes differed by a quarter in one of our tests. Real carriers in such a crystal may hop as small polarons, which are left out.", "Coordinates of k are in the reciprocal axes of the conventional cell.", "The remaining notes are on the crystal's structure and ground state.", "In our tests on oxides, the gap in r²SCAN with a U missed measured ones by 0.5 eV on average, and was about as often too wide as too narrow.", "r²SCAN+U can choose the wrong magnetic order, or give one to a crystal that really has none.", "With a U, an order of the d orbitals can distort a crystal far more than it really does."], "caution": "Some of these results are doubtful; see the notes after them.", "values": {"electron_mass_mₑ": "over 50", "electron_masses_by_direction_mₑ": {"at 27° from [11−1]": "over 50", "at 13° from [011]": "over 50", "at 22° from [1−11]": "over 50"}, "electron_density_of_states_mass_mₑ": 15, "effective_density_of_conduction_states_at_300_K_per_cm3": 1.5e+21, "conduction_bottom_at": "Γ", "distance_to_the_next_conduction_band_of_its_spin_eV": 1.14, "distance_to_the_conduction_bottom_of_the_other_spin_eV": 0.08, "hole_mass_mₑ": 34, "hole_masses_by_direction_mₑ": {"at 14° from [01−1]": 16, "at 22° from [1−1−1]": "over 50", "at 19° from a": "over 50"}, "hole_density_of_states_mass_mₑ": 12, "effective_density_of_valence_states_at_300_K_per_cm3": 1e+21, "valence_top_at": "near k = (0.28, 0.01, 0.51)", "distance_to_the_next_valence_band_of_its_spin_eV": 0.06, "distance_to_the_valence_top_of_the_other_spin_eV": 0.06}, "structure": {"cell": {"a": 8.265, "b": 8.365, "c": 8.374, "alpha": 61.35, "beta": 61.89, "gamma": 61.99}, "sites": [["Cr", "1a", 0, 0, 0], ["V", "1a", 0.216, 0.2179, 0.2186], ["V", "1a", 0.3589, 0.3593, 0.3588], ["V", "1a", 0.5031, 0.4996, 0.4993], ["V", "1a", 0.7154, 0.7188, 0.7183], ["V", "1a", 0.8577, 0.8574, 0.8603], ["P", "1a", 0.1097, 0.4016, 0.815], ["P", "1a", 0.3122, 0.9021, 0.6105], ["P", "1a", 0.4018, 0.8171, 0.1106], ["P", "1a", 0.6104, 0.3126, 0.9035], ["P", "1a", 0.814, 0.1076, 0.3983], ["P", "1a", 0.9057, 0.6114, 0.3155], ["O", "1a", 0.0374, 0.2471, 0.8551], ["O", "1a", 0.1055, 0.92, 0.7659], ["O", "1a", 0.1118, 0.4565, 0.3], ["O", "1a", 0.183, 0.3628, 0.9685], ["O", "1a", 0.2482, 0.855, 0.0373], ["O", "1a", 0.2639, 0.4205, 0.6105], ["O", "1a", 0.2971, 0.1063, 0.4551], ["O", "1a", 0.3513, 0.7481, 0.5419], ["O", "1a", 0.3623, 0.9677, 0.1839], ["O", "1a", 0.4215, 0.6109, 0.2638], ["O", "1a", 0.455, 0.2968, 0.1068], ["O", "1a", 0.4652, 0.8628, 0.6863], ["O", "1a", 0.5399, 0.3504, 0.7483], ["O", "1a", 0.6075, 0.2612, 0.4159], ["O", "1a", 0.609, 0.8023, 0.9555], ["O", "1a", 0.6825, 0.468, 0.8625], ["O", "1a", 0.7528, 0.5346, 0.3549], ["O", "1a", 0.7644, 0.1078, 0.9223], ["O", "1a", 0.7995, 0.953, 0.6027], ["O", "1a", 0.8541, 0.038, 0.2443], ["O", "1a", 0.8642, 0.6823, 0.4684], ["O", "1a", 0.9218, 0.7649, 0.1106], ["O", "1a", 0.9544, 0.6059, 0.7992], ["O", "1a", 0.9657, 0.1856, 0.3588]], "relaxed_in": "r²SCAN+U (U = 1 eV on Cr and 1 eV on V)", "starting_structure": "a calculated one from the Alexandria database"}, "ground_state": {"method": "r²SCAN+U", "program": "dft", "energy_above_hull_meV_per_atom": 51, "magnetic_order": "ferrimagnetic", "kind_of_order_is_decided_in_this_method": false}, "notes_on_the_results": {"notes": ["The conduction band comes within 0.02 eV of its bottom at the zone-boundary point k = (0.5, 0, 0.5) too.", "Electrons, whose edge lies at Γ: 130 mₑ at 27° from [11−1], 170 at 13° from [011] and 510 at 22° from [1−11], with a harmonic mean of 190. Their band comes within 0.02 eV of that edge at the zone-boundary point k = (0.5, 0, 0.5), where the gap counts as direct. Their density-of-states mass, that of one band with both spins which would hold as many carriers as all their valleys do, is 15.1 mₑ. At the edge's own wavevector, the next band of its spin lies 1.20 eV higher. Among the states within 0.1 eV of the edge, that vertical distance falls to about 1.14 eV. The other spin's edge lies about 0.08 eV higher.", "The valence band comes within 0.02 eV of its top at the zone-boundary point k = (0.5, 0, 0.5) too.", "Holes, whose edge lies at a point near k = (0.28, 0.01, 0.51): 16.5 mₑ at 14° from [01−1], 53 at 22° from [1−1−1] and 120 at 19° from a, with a harmonic mean of 34.0. Their band comes within 0.02 eV of that edge at the zone-boundary point k = (0.5, 0, 0.5), where the gap counts as direct. Their density-of-states mass, that of one band with both spins which would hold as many carriers as all their valleys do, is 12.0 mₑ. At the edge's own wavevector, the next band of its spin lies 0.18 eV lower. Among the states within 0.1 eV of the edge, that vertical distance falls to about 0.06 eV. The other spin's edge lies about 0.06 eV lower.", "HSE06 puts the conduction bottom at zone-boundary point k = (0, 0, 0.5), so the electrons' masses may differ from these.", "HSE06 puts the valence top at zone-boundary point k = (0, 0, 0.5), so the holes' masses may differ from these.", "The gap of these bands, 0.38 eV, is well under HSE06's, 1.91, but HSE06 can overstate the gaps of such compounds, so either may be the nearer.", "The real crystal may be a metal, without these band edges.", "The remaining notes are on the crystal's structure and ground state.", "The crystal's relaxation began in space group R3 with 36 atoms in the primitive cell, and didn't keep that symmetry.", "The magnetic order is undecided, since the lowest states are too close to rank with confidence.", "Against the structure on which the magnetic orders were first compared, the lowest one's relaxation strains the crystal by up to 1.1% and shifts atoms by up to 0.04 Å."], "on_the_method": {"known_error": "We have no test on magnets or on bands as narrow as its electrons' and holes', whose masses depend strongly on the functional and the U, and whose real carriers often hop as small polarons."}}, "run_times": {"this_property": ["r²SCAN+U single point with band energies, 5 runs (36 atoms, 120 k-points, spin-polarised): from 99 s (bands at 1 k-point) to 6.0 min (bands at 320 k-points) on 16 vCPUs (AMD EPYC), summing to 18 min.", "BoltzTraP2, band interpolation and Boltzmann transport (36 atoms, 8 bands, 182 irreducible k-points): 4 s on 4 vCPUs (AMD EPYC).", "Together these used 4.7 vCPU-hours."]}}